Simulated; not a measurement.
{"series": "infrared bands: on several surfaces: HfCl₄ swaps Cl for the hydrogen of X–H", "what_changes": "the surface", "about": "These values are gathered from the members' own records, and the series may have further members that aren't given here. A pair of members is compared in the methods that have both. The methods disagree on it if two put it in opposite orders, each by more than any stated margin, and it's otherwise too close to tell if one is within that margin. Signs are counted likewise. A percentage is null where the mean size is within the margin. Agreement between methods doesn't show that they're right.", "quantities": [{"quantity": "the harmonic wavenumber of the highest heavy-atom stretch of Hal on A, after the step, in cm⁻¹", "methods_and_checks": ["Plane-wave PAW DFT on slabs in VASP 6.6.1, with each method's force constants at its own minimum, for the atoms around the named group alone. In the quantity's name, M stands for an added group's central atom, A for one of the face's own atoms other than C, N, O or a chalcogen, and Hal for a halogen. A mean is over r²SCAN+rVV10's modes of that motion, by our code's assignment, whatever their phase or intensity, so neither it nor a highest mode need be where a member's band peaks. The other methods' modes are matched to those. Anharmonicity, which these values lack, lowers a stretch of H by about 4%, or more if it's hydrogen-bonded. Against 31 measured bands of groups on semiconductors, r²SCAN+rVV10's wavenumbers (with anharmonicity for stretches of H, and otherwise harmonic) are a median 0.6% off, or 12 cm⁻¹, with 12 too high. 30 are within 6%, and the worst is 7% off. Of 23 differences of 20 cm⁻¹ or more between like bands, 23 have the right sign, and their median error is 30%. That passed our marks, which were a median of 2.5%, nine in ten within 6%, four signs in five, and differences to 50%."], "members": [{"member": "Ge(100)-(2×1), with one H on each dimer atom", "note": "Here it's the highest heavy-atom stretch of Cl on Ge.", "r²SCAN+rVV10": 380.0, "rev-vdW-DF2": 359.0, "PBEsol": 371.0}, {"member": "Si(100)-(2×1), with one H on each dimer atom", "note": "Here it's the highest heavy-atom stretch of Cl on Si.", "r²SCAN+rVV10": 523.0, "rev-vdW-DF2": 501.0, "PBEsol": 515.0}], "agreement": {"margin": 10.0, "all methods": {"on_each_member's_sign": {"agree": 2, "disagree": 0}, "on_each_pair's_order": {"agree": 1, "disagree": 0}}, "rev-vdW-DF2 against r²SCAN+rVV10": {"on_each_member's_sign": {"agree": 2, "disagree": 0}, "on_each_pair's_order": {"agree": 1, "disagree": 0}, "mean_difference": -21.5, "mean_absolute_difference_as_percent_of_the_mean_size": 4.8, "mean_absolute_difference_in_changes_between_members_as_percent_of_their_mean_size": 0.7}, "PBEsol against r²SCAN+rVV10": {"on_each_member's_sign": {"agree": 2, "disagree": 0}, "on_each_pair's_order": {"agree": 1, "disagree": 0}, "mean_difference": -8.5, "mean_absolute_difference_as_percent_of_the_mean_size": 1.9, "mean_absolute_difference_in_changes_between_members_as_percent_of_their_mean_size": 0.7}}}]}